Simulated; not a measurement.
{"formula": "ScZrS3", "space_group": "P2_1/m", "property": "band gap", "method": {"name": "HSE06, without phonons or spin–orbit coupling", "program": "dft", "known_error": "In our tests HSE06 closed several narrow gaps, of up to 0.3 eV, and an optical one of 0.75 eV. A zero can also be false where the real crystal has a lower symmetry."}, "notes": ["The calculation keeps the crystal's symmetry, so it could miss a gap that needs orbitals or charges to order, or atoms to pair."], "structure": {"cell": {"a": 6.466, "b": 3.659, "c": 9.251, "beta": 102.42}, "sites": [["Sc", "2e", 0.2311, 0.25, 0.4809], ["Zr", "2e", 0.3646, 0.25, 0.8471], ["S", "2e", 0.5478, 0.25, 0.3434], ["S", "2e", 0.7428, 0.25, 0.9926], ["S", "2e", 0.9867, 0.25, 0.6685]], "relaxed_in": "r²SCAN", "starting_structure": "a calculated one from the Alexandria database"}, "values": {"band_gap_eV": 0.0}, "ground_state": {"method": "r²SCAN", "program": "dft", "energy_above_hull_meV_per_atom": 70, "band_gap_eV": 0.0, "magnetic_order": "none"}, "run_times": {"this_property": ["HSE06 single point with band energies (10 atoms, 72 k-points, bands at 10 k-points): 17 s on 16 vCPUs (AMD EPYC)."]}}